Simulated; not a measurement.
{"formula": "HfZrO4", "space_group": "P-1", "property": "point defect", "of": {"defect": "interstitial O"}, "method": {"name": "HSE06 supercell at one k-point, with the atoms relaxed from where r²SCAN left them after a search in PBEsol, and corrected for its size, with r²SCAN's changes of energy in a larger supercell of 144 atoms", "program": "VASP 6.6.1, with our DFT code for the band gap and the permittivities, and pydefect 0.10.1 for the correction", "known_error": "This sort of defect wasn't checked systematically, but donors' levels deeper than 0.1 eV were 0.3 eV from measured ones on average, and anion vacancies' 0.5 eV; those tests had no larger supercell and no relaxation in the hybrid."}, "notes": ["Charges from +2 to −2 were calculated, in a supercell of 72 atoms whose images lie 9.5 Å apart. There, at one mean-value k-point, away from Γ, VASP relaxed 47 defect structures with PBEsol, and then, with r²SCAN, the best at each charge that the defect held. A relaxation stops, often at its first step in the second functional, once it is predicted to gain under 4 meV more in the first or 8 meV in the second, and that gain is counted. One that runs out of steps may have up to 50 meV left. The size correction (after Kumagai and Oba) uses a static permittivity of 16 to 21 by axis.", "Each charge's spin was chosen in PBEsol, at a k-point that splits degenerate levels, so a higher one may be the true one. Only its likeliest places were calculated, so a lower one may have been missed. Only the nearest neighbours are listed, so longer bonds may be left out.", "The remaining notes are on the crystal's structure and ground state.", "The gap in r²SCAN is typically 20 to 30% too narrow, by our tests."], "caution": "Some of these results are doubtful; see the notes after them.", "structure": {"cell": {"a": 5.134, "b": 5.204, "c": 5.313, "alpha": 89.89, "beta": 80.57, "gamma": 89.85}, "sites": [["Hf", "2i", 0.223, 0.4588, 0.2084], ["Zr", "2i", 0.2246, 0.0427, 0.7095], ["O", "2i", 0.0505, 0.7553, 0.9783], ["O", "2i", 0.052, 0.7404, 0.4781], ["O", "2i", 0.429, 0.1673, 0.3436], ["O", "2i", 0.4319, 0.3343, 0.8448]], "relaxed_in": "r²SCAN", "starting_structure": "an ordered model of a disordered alloy, made by putting other elements into a structure from the Materials Project or the Crystallography Open Database and relaxing it with the learned potential PET-OMat"}, "values": {"host_band_gap_eV": 5.43, "stable_charges": [2, 1, 0, -2], "transition_levels": [{"charges": "+2/+1", "above_valence_band_eV": 0.94, "below_conduction_band_eV": 4.49}, {"charges": "+1/0", "above_valence_band_eV": 0.94, "below_conduction_band_eV": 4.49}, {"charges": "0/-2", "above_valence_band_eV": 2.51, "below_conduction_band_eV": 2.92}]}, "ground_state": {"method": "r²SCAN", "program": "our DFT code", "energy_above_hull_meV_per_atom": 0, "magnetic_order": "none"}, "notes_on_the_results": {"notes": ["VASP then relaxed the perfect cell and five of the defect's structures in HSE06, on the same lattice. The perfect cell's atoms moved by up to 0.01 Å, which gained 0.03 eV, and the defect's structures were given the same moves beforehand. The valence-band top is the perfect cell's highest level, moved by r²SCAN's step from its k-point to the true top. The gap of 5.43 eV is HSE06's by our DFT code on r²SCAN's structure, plus the 0.05 eV by which relaxing widened it at the cell's k-point. These values leave out spin–orbit coupling, which hardly changes the ground state's gap.", "With r²SCAN, VASP also relaxed the states that are stable or nearly so in a larger supercell, of 144 atoms whose images lie 12.4 Å apart, and corrected them likewise. That changed their energies by +0.05 eV at +2, +0.04 eV at +1, 0.00 eV at 0, −0.01 eV at −1 and −0.07 eV at −2. HSE06 wasn't run in that cell, and its energies at those charges are given the same changes.", "As the Fermi level rises through the gap, the defect's charge goes from +2 to +1, then 0, then −2. (+2/+1) lies 0.94 eV above the valence-band top and 4.49 eV below the conduction-band bottom. (+1/0) lies 0.94 eV above the valence-band top and 4.49 eV below the conduction-band bottom. (0/−2) lies 2.51 eV above the valence-band top and 2.92 eV below the conduction-band bottom. It takes more than one electron at once (negative U), and there the charge −1 lies 0.42 eV higher.", "Counting from the valence-band top, the study from r²SCAN's energies, in HSE06's gap of 5.38 eV on r²SCAN's structure, has (+2/+1) at 0.71 eV; (+1/0) at 1.01 eV; (0/−2) at 2.35 eV.", "At a charge of −2, it has 1 Hf at 2.10 Å, 2 Zr at 2.11 to 2.22 Å and 3 O at 2.32 to 2.52 Å, and one O atom has moved 0.9 Å away from it. At a charge of 0, it has 1 O at 1.45 Å, and one O atom has moved 0.8 Å away from it. At a charge of +1, with one unpaired electron and 72% of the atoms' spin on two O, it has 1 O at 1.38 Å. At a charge of +2, it has 2 O at 1.42 to 1.45 Å.", "The defect's own relaxation in HSE06 gained 0.16 eV at +2, 0.06 eV at +1, 0.03 eV at 0, 0.01 eV at −1 and 0.02 eV at −2.", "The following capture's numbers are only for information, and aren't settled, since one of its two states isn't counted as stable. At a charge of −1 the defect can capture a hole from the valence-band top, which frees 2.93 eV. The atoms then move, by 3.3 amu^½ Å in mass-weighted distance, and give 2.58 eV to phonons, so the emission peaks at 0.35 eV. Of that relaxation, 0.33 eV is the correction for the cell's size, mostly for the ions' polarisation beyond it. The motion and its forces are only those within the cell. By the forces that set off that motion, the phonons' mean energy is 46 meV, and so the Huang–Rhys factor is 56. That makes the band 0.81 eV wide at half its height in the cold, and 0.96 eV at 300 K. The two states' parabolas cross 0.01 eV up, which is the classical barrier to capture without light. Any error in HSE06's gap passes into these energies. This capture is at the level (0/−1), 2.93 eV above the valence-band top and 2.50 eV below the conduction-band bottom. That isn't among the levels above, since the state at a charge of −1 misses being stable by 0.42 eV where it comes nearest. In that state, with one unpaired electron and 89% of the atoms' spin on two O, it has 1 O at 1.94 Å, 1 Hf at 2.10 Å and 2 Zr at 2.21 to 2.27 Å, and one O atom has moved 1.0 Å away from it.", "The charge +1 is stable by only 0.01 eV, which is within this method's error, so it may not be stable at all. HSE06 often makes so wide a gap too narrow, by a few tenths of an eV or, in the widest, by over 2 eV, so levels may lie further from one edge or both than is given, and one just inside the true gap may be missed."]}, "run_times": {"this_property": ["Our DFT code, r²SCAN single point (12 atoms, 72 k-points): 6 s on 4 vCPUs (AMD EPYC).", "Our DFT code, HSE06 single point with band energies (12 atoms, 48 k-points, bands at 5 k-points): 41 s on 16 vCPUs (AMD EPYC).", "Our DFT code, r²SCAN single point with band energies (12 atoms, 160 k-points, bands at 4 k-points): 9 s on 4 vCPUs (AMD EPYC).", "Our DFT code, r²SCAN DFPT Γ-point phonons, permittivity and Born charges with their ground state (12 atoms, 72 k-points, further k-points of its own for the field's response): 25 s on 16 vCPUs (AMD EPYC).", "pydefect, finite-size charge corrections, 45 runs: 2 to 3 s each on 4 vCPUs, summing to 96 s.", "Its runs, timed or not, include those on the perfect crystal, and the semilocal search for the defect's structures."]}}